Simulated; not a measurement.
{"formula": "YNiGe3", "space_group": "Cmmm", "property": "sound speeds, the Debye temperature, and rough estimates of the thermal conductivity", "method": {"name": "Christoffel's equation for sound, starting from the crystal as relaxed in revTPSS", "program": "VASP 6.6.1", "in_general": "The elastic constants, from strained cells in the ground state's own method, give the speeds and the Debye temperature. Cahill's model gives the conductivity of a glass, and Slack's formula a rough one for the crystal, with no scattering calculated and the anharmonicity guessed from Poisson's ratio. In our test on 51 measured crystals, with r²SCAN's elastic constants, Slack's was typically off by a factor of 2.6, either way. The ground state's own program gives the stresses. Our own scripts fit the elastic constants to them, and apply the published formulas."}, "values": {"longitudinal_sound_speed_of_a_polycrystal_in_km/s": null, "shear_sound_speed_of_a_polycrystal_in_km/s": null, "Debye_mean_of_the_sound_speeds_in_km/s": null, "highest_sound_speed_in_any_direction_in_km/s": null, "lowest_sound_speed_in_any_direction_in_km/s": null, "acoustic_impedance_of_a_polycrystal_in_MRayl": null, "Debye_temperature_from_the_elastic_constants_in_K": null, "least_lattice_thermal_conductivity_at_300_K_by_Cahill's_model_in_W/(m_K)": null, "lattice_thermal_conductivity_at_300_K_by_Slack's_formula_in_W/(m_K)": null}, "structure": {"cell": {"a": 4.051, "b": 21.477, "c": 4.036}, "sites": [["Y", "4i", 0, 0.1689, 0], ["Ni", "4j", 0, 0.3894, 0.5], ["Ge", "4i", 0, 0.4429, 0], ["Ge", "4j", 0, 0.0573, 0.5], ["Ge", "4j", 0, 0.2833, 0.5]], "relaxed_in": "revTPSS", "starting_structure": "a calculated one from the Materials Project"}, "notes_on_the_results": {"notes": ["Sound, from the elastic constants by VASP's revTPSS: not settled, since a strained cell's calculation failed."]}, "run_times": {"this_calculation": ["The learned potential PET-OMat, finite-difference Hessian to precondition DFT's relaxation, 6 runs (10 atoms): 9 to 11 s each on 4 vCPUs (AMD EPYC), summing to 59 s.", "VASP, revTPSS relaxation in a fixed cell for the elastic constants, 4 runs (10 atoms, 14×14×14 k-mesh): from 67 min (2 steps) to 2.8 h (3 steps) on 32 vCPUs, summing to 7.6 h.", "VASP, revTPSS relaxation in a fixed cell for the elastic constants, unfinished (10 atoms, 14×14×14 k-mesh): 5.0 h on 32 vCPUs (AMD EPYC).", "Together these used 402 vCPU-hours."]}}